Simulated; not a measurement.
{"formula": "(NH4)2In2B2P4O16(OH)2", "space_group": "P-1", "property": "elastic stiffness", "method": {"name": "r²SCAN, from the stresses under strains of about 1% with the atoms relaxed, at 0 K", "program": "dft", "known_error": "In our tests of r²SCAN on semiconductors and insulators without moments, the bulk modulus was typically 6% from the measured one (167 crystals), and the shear modulus 4%, mostly too high (57)."}, "notes": ["The constants are the independent ones, in Voigt's notation, with x along a and y in the plane of a and b.", "The first three moduli are a polycrystal's, as Hill's means of Reuss's and Voigt's bounds, and they give the sound speeds and the Debye temperature. The hydrostatic bulk modulus is a single crystal's, in the limit of zero pressure. The minimum conductivity is Cahill's estimate of what vibrations alone would carry in the same solid fully disordered, at high temperature, and isn't the crystal's.", "An elastically stable crystal can still have unstable vibrations.", "The remaining notes are on the crystal's structure and ground state.", "The gap in r²SCAN is typically 20 to 30% too narrow, by our tests."], "values": {"bulk_modulus_GPa": 63.7, "shear_modulus_GPa": 32.8, "young_modulus_GPa": 83.9, "poisson_ratio": 0.28, "elastically_stable": true, "elastic_constants_GPa": {"C11": 113, "C12": 37.1, "C13": 49.8, "C22": 78.5, "C23": 57.2, "C33": 128, "C44": 36.1, "C55": 37.3, "C66": 43.9, "C14": -8.6, "C15": -0.4, "C16": -1.4, "C24": -5.1, "C25": -0.6, "C26": -6.4, "C34": -14.2, "C35": 11.0, "C36": -10.5, "C45": -1.5, "C46": -10.2, "C56": -2.0}, "density_g_per_cm3": 3.11, "hydrostatic_bulk_modulus_GPa": 59.9, "bulk_modulus_bounds_GPa": [59.9, 67.5], "shear_modulus_bounds_GPa": [30.4, 35.1], "universal_anisotropy_index": 0.9, "bulk_over_shear_modulus": 1.94, "young_moduli_along_x_y_z_GPa": [88.3, 49.8, 73.5], "linear_compressibilities_along_x_y_z_per_TPa": [5.17, 8.97, 2.55], "longitudinal_sound_speed_km_per_s": 5.88, "transverse_sound_speed_km_per_s": 3.25, "mean_sound_speed_km_per_s": 3.62, "debye_temperature_K": 502, "minimum_lattice_thermal_conductivity_W_per_m_K": 1.5}, "structure": {"cell": {"a": 5.313, "b": 8.48, "c": 8.444, "alpha": 87.18, "beta": 80.7, "gamma": 86.42}, "sites": [["N", "2i", 0.2165, 0.3447, 0.1088], ["H", "2i", 0.1052, 0.8806, 0.5324], ["H", "2i", 0.0688, 0.2829, 0.0814], ["H", "2i", 0.1463, 0.4517, 0.1544], ["H", "2i", 0.3447, 0.3624, 0.0057], ["H", "2i", 0.3058, 0.282, 0.193], ["In", "2i", 0.2218, 0.8181, 0.21], ["B", "2i", 0.3934, 0.7244, 0.5675], ["P", "2i", 0.2819, 0.932, 0.8109], ["P", "2i", 0.301, 0.4165, 0.6892], ["O", "2i", 0.044, 0.985, 0.7348], ["O", "2i", 0.0499, 0.3603, 0.7791], ["O", "2i", 0.2294, 0.8128, 0.4662], ["O", "2i", 0.2018, 0.8233, 0.9593], ["O", "2i", 0.2478, 0.5955, 0.6542], ["O", "2i", 0.3688, 0.3327, 0.5273], ["O", "2i", 0.4288, 0.0683, 0.8481], ["O", "2i", 0.4643, 0.8296, 0.6846], ["O", "2i", 0.4819, 0.6083, 0.212]], "relaxed_in": "r²SCAN", "starting_structure": "a measured one from the Crystallography Open Database"}, "ground_state": {"method": "r²SCAN", "program": "dft", "energy_above_hull_meV_per_atom": 0, "magnetic_order": "none"}, "run_times": {"this_property": ["r²SCAN relaxation in a fixed cell for the elastic constants, 13 runs (38 atoms, 60 k-points): from 16 s (1 step) to 52 s (7 steps) on 16 vCPUs (AMD EPYC), summing to 7.5 min."]}}